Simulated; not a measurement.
{"formula": "Fe1.5Ti0.5O3", "space_group": "R-3c", "property": "random alloy", "of": {"alloy": "(Fe1-xTix)2O3", "x": 0.25}, "method": {"name": "r²SCAN+U (U = 2.5 eV on Fe and 1.4 eV on Ti) on a special quasirandom cell of 60 atoms, at 0 K and without the entropy of mixing; the gap is HSE06's without spin–orbit coupling, from that cell's highest filled level to its lowest empty one", "program": "The DFT code, and icet 4.0 for the arrangement", "known_error": "In our tests on 44 magnetic insulators of 3d metals, HSE06 missed the measured gap, mostly an edge of absorption, by 0.7 eV on average, and was usually too wide."}, "notes": ["Those differ slightly, which adds to the error of any difference between the runs, and can by itself fail a check.", "The gap is that of one small arrangement, whose outermost levels may lie on a few atoms, so it can differ in a larger cell.", "HSE06 can hold up the moments of an open d shell, and open a false gap in a compound that is really a metal, or make a real gap far too wide.", "r²SCAN+U can choose the wrong magnetic order for an end member, or give one to a crystal that really has none.", "The distances are means over each shared site's 6 nearest atoms.", "The formation energy is relative to Fe's fitted energy, Ti's fitted energy and O₂'s fitted energy."], "caution": "Some of these results are doubtful; see the notes after them.", "structure": {"cell": {"a": 5.09, "c": 13.85}, "sites": [[{"Fe": 0.75, "Ti": 0.25}, "12c", 0, 0, 0.1448], ["O", "18e", 0.3063, 0, 0.25]], "relaxed_in": "r²SCAN+U", "starting_structure": "one between the relaxed Fe2O3 and Ti2O3, both begun in the structure of Fe2O3, which is a measured one from the Crystallography Open Database"}, "values": {"band_gap_eV": 1.4, "mixing_energy_meV_per_atom": -55.2, "interaction_parameter_eV_per_shared_site": -0.736, "formation_energy_eV_per_atom": -2.118, "net_spin_moment_μB_per_atom": 0.0, "mean_sizes_of_spin_moments_in_atomic_spheres_μB": {"Fe": 3.7, "O": 0.06}, "density_g_per_cm3": 4.99, "volume_Å3_per_atom": 10.36, "volume_above_vegards_law_percent": 0.5, "mean_nearest_neighbour_distances_Å": {"Fe–O": 2.07, "Ti–O": 1.99}}, "ground_state": {"method": "r²SCAN+U", "program": "dft", "energy_above_hull_meV_per_atom": 29}, "notes_on_the_results": {"notes": ["Among measured and predicted phases the hull is of Fe2O3 (R-3c) and FeTiO3 (P-1), and lies 84 meV per atom below the end members in this structure, from which the mixing energy is taken.", "The cell's spins were started in the antiferromagnetic order that was found for Fe2O3, with its ions' orbitals filled as in the end members. No other start was tried, so a lower state may exist, and a real alloy's spins may be disordered. The mixing energy is taken from each end member's own lowest state, which for Ti2O3 is antiferromagnetic.", "The search for the arrangement kept half of the Ti atoms on the sites of each direction of spin, as a random alloy has them on average.", "A U can give moments to a compound with one d electron that really has none, as it does the metal SrVO₃, and VO₂, whose ions really pair. An end member here has similarly small moments, so the alloy's values may share that doubt.", "The structure is the supercell's average, in Fe2O3's symmetry, and the atoms lie up to 0.17 Å from its sites. A learned potential took the relaxation's first steps, and DFT finished it.", "Another structure of this formula, one from the Materials Project in space group R3, lies 4 meV per atom below the crystal, which counts as a tie, and has nearly the same volume."]}, "run_times": {"this_property": ["r²SCAN+U single point, 18 runs: from 4 s (10 atoms, 108 k-points, spin-polarised, light settings) to 15 s (10 atoms, 432 k-points, spin-polarised) on 4 vCPUs, summing to 2.4 min.", "r²SCAN+U single point (60 atoms, 4×4×4 k-mesh, spin-polarised): 17 min on 16 vCPUs (Intel Xeon).", "r²SCAN+U relaxation (10 atoms, 108 k-points, spin-polarised, 5 steps): 8 s on 4 vCPUs (Intel Xeon 6975P-C).", "r²SCAN+U relaxation, 2 runs (spin-polarised, 6 steps): 4 s (10 atoms, 108 k-points) and 9.9 min (60 atoms, 3×3×3 k-mesh) on 16 vCPUs.", "r²SCAN+U single point with band energies, 3 runs (10 atoms, 432 k-points, spin-polarised): from 12 s (bands at 61 k-points) to 25 s (bands at 94 k-points) on 4 vCPUs, summing to 59 s.", "r²SCAN+U single point with band energies, 2 runs (60 atoms, 4×4×4 k-mesh, spin-polarised): 18 min (bands at 90 k-points) and 22 min (bands at 142 k-points) on 16 vCPUs (Intel Xeon).", "The learned potential PET-MAD, first guess at the structure, which DFT may not use (10 atoms): 12 s on 4 vCPUs (AMD EPYC).", "r²SCAN+U single point, 10 runs (10 atoms, spin-polarised): from 9 s to 63 s (both of those: 108 k-points) on 4 vCPUs (AMD EPYC), summing to 3.7 min.", "r²SCAN+U single point, 2 runs (20 atoms, 200 k-points, spin-polarised, light settings): 18 to 50 s each on 16 vCPUs (AMD EPYC).", "r²SCAN+U search for the lowest filling of the orbitals, 9 runs (spin-polarised, light settings): from 16 s (20 atoms, 12 k-points) to 5.1 min (10 atoms, 3×3×3 k-mesh) on 4 vCPUs (AMD EPYC), summing to 16 min.", "r²SCAN+U single point, 41 runs: from 6 s (10 atoms, 6×6×6 k-mesh, light settings) to 3.4 min (10 atoms, 6×6×6 k-mesh, spin-polarised, light settings) on 4 vCPUs (AMD EPYC), summing to 21 min.", "r²SCAN+U single point, 36 runs (spin-polarised): from 6 s (10 atoms, 8×8×8 k-mesh) to 1.8 min (20 atoms, 108 k-points, light settings) on 16 vCPUs, summing to 11 min.", "r²SCAN+U relaxation, 33 runs: from 7 s (10 atoms, 108 k-points, spin-polarised, 2 steps) to 71 s (20 atoms, 98 k-points, spin-polarised, 15 steps) on 16 vCPUs, summing to 14 min.", "r²SCAN+U relaxation (10 atoms, 50 k-points, spin-polarised, 11 steps): 40 s on 4 vCPUs (AMD EPYC).", "r²SCAN+U single point with band energies, 3 runs (20 atoms, 192 k-points, spin-polarised): from 23 s (bands at 16 k-points) to 34 s (bands at 104 k-points) on 16 vCPUs (AMD EPYC), summing to 86 s.", "The learned potential PET-OMat, relaxations of the shaken end members, with the choice of their supercell (60 atoms): 18 s on 4 vCPUs (AMD EPYC).", "icet and the learned potential PET-OMat, search for a special quasirandom structure, and its relaxation to start DFT from, 2 runs (60 atoms): 31 to 55 s each on 4 vCPUs (AMD EPYC).", "r²SCAN+U relaxation, unconverged (60 atoms, 3×3×3 k-mesh, spin-polarised, 6 steps): 11 min on 16 vCPUs (Intel Xeon).", "HSE06 single point with band energies (60 atoms, 12 k-points, bands at 7 k-points, spin-polarised): 4.7 min on 32 vCPUs (Intel Xeon).", "PBEsol+U single point (60 atoms, 8 k-points, spin-polarised): 4.8 min on 4 vCPUs (Intel Xeon).", "PBEsol+U single point (60 atoms, 8 k-points, spin-polarised): 1.9 min on 16 vCPUs (Intel Xeon).", "PBEsol+U search for the lowest filling of the orbitals (60 atoms, 8 k-points, spin-polarised, light settings): 6.3 min on 16 vCPUs (Intel Xeon).", "HSE06 single point with band energies (60 atoms, 12 k-points, bands at 7 k-points, spin-polarised): 46 min on 32 vCPUs (Intel Xeon).", "Together these used 61 vCPU-hours.", "Its runs, timed or not, include those on its pure end members."]}}